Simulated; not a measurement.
{"material": "amorphous Al₂Hf₂O₇ on monolayer MoS₂", "family": "amorphous insulators on monolayer channels", "design": {"channel": "MoS2", "host": "Hf", "guest": "Al", "share": 0.5, "nitrogen": 0}, "what": "one periodic stack of amorphous Al₂Hf₂O₇ and monolayer MoS₂, with two interfaces", "formula": "Al22Hf22Mo12H8O81S24", "method": "A stack is periodic, with one perfect trigonal prismatic sheet of 12 formula units between the two faces of a film of the insulator. The film was melted and quenched alone by the learned potential PET-MAD, with every mass set to 25 u, and four hydrogens on each face, which extra anions balance (two H₂O in an oxide). Restraints kept it within 21 Å, the anions apart, and each hydrogen on an anion near its face. That potential, with D3's dispersion, laid the sheet on the film and set the stack's height. Then r²SCAN+rVV10 relaxed its atoms for up to about eight steps at Γ, and r²SCAN at one other k-point lined up the sheet and the film's middle by the potentials at their atoms. The insulator's edges are medians over 6 cells of the glass alone, which PET-MAD quenched and r²SCAN relaxed. They are from PBE0 with 1/ε∞ of exact exchange, in one snapshot of PET-MAD's zero-point and 300 K vibrations. The sheet is cut from the 2H crystal, as r²SCAN+rVV10 relaxes that. Its edges are the free sheet's in HSE06, each moved as spin–orbit coupling moves r²SCAN's. The code is our DFT code, but for the crystal, the spin–orbit shifts and the glass's ε∞, which are VASP's.", "check_against_measurements": {"summary": "This method failed its check, against 20 barriers for holes by photoemission on MoS₂ and WS₂ of one or more layers. A change of insulator was 1.31 eV off (root mean square), where 0.5 was allowed and predicting no change gives 1.28. The values were 1.0 eV off, and the worst, one each of TiO₂ and ZnO, 2.5 eV. Three changes of channel on silica were 0.95 eV off, against 0.57. Six conduction edges by internal photoemission were from 0.4 eV too low to 1.4 eV too high. These figures are from before hydrogen was tethered to the anions in the melt. The channel's gap, which the barrier for electrons subtracts, is unchecked, as are the density, the permittivity and the bonds.", "properties": {}}, "caveats": ["The barriers rest on the dipoles of the film's faces, which the potential and the assumed amount of hydrogen set, and the standard errors leave that out. The potential feels no long-range field, and nothing keeps a film unpolarised. So a stack's barriers are for the film's middle, between faces whose own can differ by 2 eV. An insulator that is grown on a sheet may meet it quite differently, and its screening of the sheet's gap isn't included.", "A stack has a gap if r²SCAN gives it over 0.3 eV at its one k-point. The others are averaged in, and the mean is unsound if they are the majority.", "By our own rule, a cell is partly crystallised if its cations' strongest Bragg peak is over half a perfect crystal's. Glassy ones have 0.15 to 0.4 of it, and some lie between.", "The hybrid's gaps of these glasses can miss those of real films by about 2 eV either way. Silica's is 9.9 eV against a measured 8.9 (Afanas'ev and Stesmans, 2000).", "The quick quench leaves defects in some films, such as molecules of water, or silicon with under four anions."], "against_photoemission": "This very pair wasn't compared. In the check's Al₀.₅₇Hf₀.₄₃O₁.₇₂ on multilayer MoS₂, the barrier for holes is 0.18 eV below one group's measured value. This design may miss by another amount.", "this_stack": {"electron_barrier_ev": 2.346, "hole_barrier_ev": 2.208, "r2scan_gap_at_one_k_point_ev": 2.134}, "mean_of_all_stacks": {"electron_barrier_ev": 2.344, "hole_barrier_ev": 2.21, "percent_with_a_gap": 100.0}, "partly_crystallised": false, "strongest_bragg_peak_of_the_cations": 0.229, "closest_pair_across_without_hydrogen": {"atoms": "S–O", "angstrom": 3.0}, "hydrogens_on_no_anion": 0, "oxygens_with_two_or_more_hydrogens": 1, "quench_ps": 14.1, "structure_from_learned_potential": {"lattice_angstrom": [[11.0, 0.0, 0.0], [-5.5, 9.526, 0.0], [0.0, 0.0, 24.454]], "sites_fractional": [["Mo", 0.1527, 0.6606, 0.0654], ["S", 0.8201, 0.3283, 0.0014], ["S", 0.8191, 0.3262, 0.1286], ["Mo", 0.3201, 0.9948, 0.0651], ["S", 0.9845, 0.6578, 0.0027], ["S", 0.986, 0.6612, 0.1289], ["Mo", 0.1528, 0.1616, 0.0646], ["S", 0.82, 0.8276, 0.0006], ["S", 0.8181, 0.8298, 0.1256], ["Mo", 0.3196, 0.4943, 0.0648], ["S", 0.9879, 0.1627, 0.0006], ["S", 0.9858, 0.1607, 0.1279], ["Mo", 0.4866, 0.8281, 0.0645], ["S", 0.153, 0.4951, 0.0018], ["S", 0.1531, 0.4937, 0.1286], ["Mo", 0.4861, 0.3279, 0.0651], ["S", 0.1538, 0.995, 0.0014], ["S", 0.1525, 0.995, 0.1284], ["Mo", 0.6513, 0.6599, 0.064], ["S", 0.3201, 0.3281, 0.0014], ["S", 0.3193, 0.328, 0.1285], ["Mo", 0.82, 0.9968, 0.0634], ["S", 0.4851, 0.661, 0.0008], ["S", 0.4864, 0.6618, 0.128], ["Mo", 0.6531, 0.1611, 0.0645], ["S", 0.3189, 0.8276, 0.0015], ["S", 0.321, 0.8286, 0.1286], ["Mo", 0.8186, 0.493, 0.0657], ["S", 0.4862, 0.1616, 0.0014], ["S", 0.4873, 0.1618, 0.1286], ["Mo", 0.9866, 0.8272, 0.0646], ["S", 0.6529, 0.4932, 0.0013], ["S", 0.652, 0.4952, 0.1286], ["Mo", 0.9862, 0.3273, 0.0648], ["S", 0.6521, 0.9948, 0.0004], ["S", 0.6537, 0.9952, 0.1277], ["O", 0.5075, 0.3267, 0.3742], ["O", 0.1188, 0.7456, 0.7799], ["O", 0.6768, 0.4723, 0.2808], ["O", 0.2502, 0.356, 0.7832], ["O", 0.6286, 0.6176, 0.3795], ["O", 0.0984, 0.863, 0.4316], ["O", 0.5103, 0.4741, 0.4828], ["O", 0.8882, 0.2664, 0.7006], ["O", 0.6177, 0.2767, 0.5322], ["O", 0.687, 0.1636, 0.4383], ["O", 0.3747, 0.9399, 0.7203], ["O", 0.9758, 0.6495, 0.5126], ["Hf", 0.7154, 0.267, 0.6678], ["Hf", 0.8337, 0.3672, 0.4129], ["O", 0.9586, 0.4655, 0.2508], ["O", 0.4939, 0.0988, 0.6262], ["O", 0.5924, 0.715, 0.286], ["O", 0.0986, 0.4605, 0.7594], ["O", 0.406, 0.9628, 0.4225], ["O", 0.3326, 0.4161, 0.3964], ["Hf", 0.292, 0.3337, 0.4792], ["Al", 0.8894, 0.1227, 0.6092], ["Hf", 0.4224, 0.3506, 0.7587], ["Hf", 0.7736, 0.8583, 0.5322], ["O", 0.9974, 0.9286, 0.5343], ["Hf", 0.7083, 0.6963, 0.7708], ["Hf", 0.0365, 0.9471, 0.6328], ["Al", 0.2836, 0.0171, 0.4382], ["Al", 0.7634, 0.4345, 0.7797], ["O", 0.5229, 0.0947, 0.3172], ["Al", 0.5399, 0.6493, 0.6756], ["O", 0.2414, 0.0393, 0.6135], ["O", 0.4958, 0.5532, 0.617], ["Al", 0.5214, 0.582, 0.5437], ["O", 0.3696, 0.4504, 0.2936], ["Hf", 0.3045, 0.2631, 0.339], ["O", 0.4997, 0.8119, 0.3851], ["Al", 0.3228, 0.7751, 0.4009], ["O", 0.9608, 0.1213, 0.7565], ["O", 0.1098, 0.3991, 0.87], ["Al", 0.5763, 0.293, 0.3131], ["Al", 0.4182, 0.8146, 0.5316], ["O", 0.3008, 0.2739, 0.6878], ["Hf", 0.7756, 0.1047, 0.7627], ["O", 0.1469, 0.6798, 0.6869], ["O", 0.8776, 0.3802, 0.5028], ["O", 0.2542, 0.0642, 0.3677], ["O", 0.3545, 0.1796, 0.4759], ["Hf", 0.4735, 0.8133, 0.769], ["O", 0.8707, 0.7493, 0.2379], ["O", 0.831, 0.9375, 0.6124], ["Al", 0.2169, 0.4845, 0.8137], ["O", 0.8548, 0.1955, 0.8441], ["O", 0.2683, 0.6063, 0.3641], ["O", 0.8755, 0.104, 0.5345], ["O", 0.4056, 0.1857, 0.7961], ["O", 0.0315, 0.5219, 0.4117], ["O", 0.1705, 0.9273, 0.2732], ["Al", 0.4745, 0.9345, 0.657], ["O", 0.0981, 0.9336, 0.7055], ["Al", 0.5889, 0.4703, 0.4201], ["O", 0.4943, 0.5779, 0.7424], ["Al", 0.386, 0.1817, 0.6528], ["Al", 0.0344, 0.574, 0.7466], ["Hf", 0.5942, 0.0233, 0.3775], ["Hf", 0.4051, 0.1118, 0.5485], ["O", 0.5247, 0.2564, 0.703], ["O", 0.931, 0.2533, 0.3973], ["O", 0.5558, 0.7639, 0.5307], ["Hf", 0.4646, 0.6295, 0.3477], ["O", 0.7567, 0.4519, 0.6155], ["Hf", 0.7699, 0.4919, 0.5303], ["O", 0.2254, 0.4728, 0.659], ["O", 0.7547, 0.016, 0.348], ["Al", 0.2208, 0.6262, 0.6338], ["O", 0.3977, 0.2052, 0.2812], ["O", 0.9545, 0.7467, 0.6228], ["O", 0.5252, 0.0008, 0.5297], ["Hf", 0.0958, 0.2943, 0.7177], ["Al", 0.8441, 0.4853, 0.2915], ["O", 0.108, 0.157, 0.4395], ["Al", 0.1858, 0.8445, 0.7202], ["O", 0.2918, 0.7177, 0.4768], ["O", 0.9138, 0.6384, 0.3327], ["Al", 0.9958, 0.7055, 0.8337], ["O", 0.3624, 0.7967, 0.6035], ["Hf", 0.7189, 0.1707, 0.5208], ["O", 0.4875, 0.7794, 0.6861], ["O", 0.7397, 0.4745, 0.4453], ["O", 0.7561, 0.3362, 0.3361], ["Al", 0.0692, 0.8308, 0.5035], ["O", 0.3331, 0.4783, 0.5411], ["O", 0.9193, 0.5231, 0.8154], ["Hf", 0.1316, 0.4053, 0.3859], ["Al", 0.0175, 0.0906, 0.5008], ["O", 0.2508, 0.9333, 0.5138], ["O", 0.7801, 0.1976, 0.6031], ["O", 0.9201, 0.8857, 0.3424], ["Al", 0.8253, 0.6048, 0.6578], ["O", 0.5531, 0.0071, 0.8001], ["O", 0.6341, 0.4809, 0.7885], ["O", 0.8501, 0.9507, 0.4577], ["O", 0.6403, 0.0534, 0.694], ["O", 0.7192, 0.6535, 0.5402], ["O", 0.856, 0.5127, 0.7143], ["O", 0.1221, 0.5506, 0.5758], ["O", 0.726, 0.68, 0.6892], ["O", 0.3478, 0.6605, 0.8157], ["O", 0.1591, 0.218, 0.5426], ["O", 0.0559, 0.1867, 0.6402], ["O", 0.2581, 0.836, 0.3421], ["Al", 0.3369, 0.0215, 0.3097], ["O", 0.6981, 0.2555, 0.7659], ["Hf", 0.9319, 0.0608, 0.3812], ["O", 0.8716, 0.75, 0.8137], ["Hf", 0.2717, 0.3521, 0.6075], ["O", 0.1051, 0.2247, 0.3365], ["Hf", 0.0696, 0.8272, 0.35], ["Al", 0.503, 0.1202, 0.7641], ["O", 0.4147, 0.2844, 0.5911], ["O", 0.1537, 0.4117, 0.4663], ["O", 0.0736, 0.7604, 0.8961], ["O", 0.678, 0.8653, 0.7766], ["Hf", 0.7547, 0.6939, 0.304], ["Hf", 0.0966, 0.5464, 0.4989], ["H", 0.1316, 0.9604, 0.2458], ["H", 0.0231, 0.5393, 0.2276], ["H", 0.4072, 0.4647, 0.2572], ["H", 0.8493, 0.7732, 0.2027], ["H", 0.1088, 0.4495, 0.9019], ["H", 0.9551, 0.2721, 0.8538], ["H", 0.7927, 0.2077, 0.8684], ["H", 0.0739, 0.839, 0.9132]]}, "structure_after_r2scan": {"lattice_angstrom": [[11.0, 0.0, 0.0], [-5.5, 9.526, 0.0], [0.0, 0.0, 24.454]], "sites_fractional": [["Mo", 0.0718, 0.6143, 0.0652], ["S", 0.7385, 0.2806, 0.0013], ["S", 0.7388, 0.2805, 0.1293], ["Mo", 0.2392, 0.9472, 0.0653], ["S", 0.9045, 0.6127, 0.0012], ["S", 0.9052, 0.614, 0.1291], ["Mo", 0.0721, 0.1143, 0.0648], ["S", 0.7384, 0.7802, 0.0007], ["S", 0.7371, 0.7808, 0.1273], ["Mo", 0.2389, 0.4472, 0.0649], ["S", 0.9058, 0.1148, 0.0008], ["S", 0.9052, 0.1137, 0.1288], ["Mo", 0.4058, 0.7805, 0.0655], ["S", 0.0717, 0.4479, 0.0015], ["S", 0.0724, 0.4471, 0.1287], ["Mo", 0.4051, 0.2802, 0.0652], ["S", 0.0725, 0.9473, 0.0012], ["S", 0.0723, 0.9476, 0.1285], ["Mo", 0.5711, 0.613, 0.0647], ["S", 0.2391, 0.2806, 0.001], ["S", 0.2384, 0.2804, 0.129], ["Mo", 0.7388, 0.9482, 0.0644], ["S", 0.405, 0.614, 0.001], ["S", 0.4053, 0.613, 0.129], ["Mo", 0.5718, 0.1138, 0.0652], ["S", 0.24, 0.7805, 0.002], ["S", 0.2388, 0.7805, 0.1294], ["Mo", 0.7386, 0.4473, 0.0654], ["S", 0.4054, 0.1137, 0.0013], ["S", 0.4054, 0.1138, 0.1293], ["Mo", 0.9053, 0.7799, 0.0646], ["S", 0.5719, 0.4465, 0.0012], ["S", 0.5715, 0.4472, 0.1292], ["Mo", 0.9052, 0.2804, 0.0651], ["S", 0.5712, 0.9472, 0.0011], ["S", 0.5729, 0.9477, 0.1291], ["O", 0.5303, 0.3419, 0.3734], ["O", 0.1386, 0.7582, 0.7807], ["O", 0.7016, 0.4852, 0.279], ["O", 0.2706, 0.3678, 0.7835], ["O", 0.6525, 0.6301, 0.3786], ["O", 0.121, 0.8764, 0.4321], ["O", 0.531, 0.4893, 0.4815], ["O", 0.9097, 0.2814, 0.702], ["O", 0.6414, 0.2908, 0.5323], ["O", 0.71, 0.1746, 0.4388], ["O", 0.3961, 0.9504, 0.7203], ["O", 0.9998, 0.6627, 0.5127], ["Hf", 0.7368, 0.2798, 0.6676], ["Hf", 0.8563, 0.3794, 0.4137], ["O", 0.9831, 0.4715, 0.2549], ["O", 0.5158, 0.1117, 0.6264], ["O", 0.6137, 0.727, 0.286], ["O", 0.122, 0.475, 0.7595], ["O", 0.4284, 0.9754, 0.4223], ["O", 0.3533, 0.4283, 0.3958], ["Hf", 0.3132, 0.3473, 0.4788], ["Al", 0.9095, 0.1326, 0.6085], ["Hf", 0.4419, 0.3607, 0.7588], ["Hf", 0.7956, 0.8707, 0.5314], ["O", 0.0194, 0.9412, 0.5344], ["Hf", 0.726, 0.7061, 0.7711], ["Hf", 0.0585, 0.961, 0.6332], ["Al", 0.3063, 0.0301, 0.4382], ["Al", 0.7833, 0.4469, 0.7797], ["O", 0.5443, 0.1079, 0.3175], ["Al", 0.561, 0.6612, 0.6752], ["O", 0.2627, 0.0529, 0.6133], ["O", 0.5184, 0.5665, 0.6163], ["Al", 0.5428, 0.5951, 0.5431], ["O", 0.3895, 0.4628, 0.2934], ["Hf", 0.3259, 0.2753, 0.339], ["O", 0.5236, 0.8251, 0.3851], ["Al", 0.3464, 0.7884, 0.4005], ["O", 0.9817, 0.1332, 0.7568], ["O", 0.1347, 0.4157, 0.8704], ["Al", 0.5978, 0.3061, 0.3123], ["Al", 0.4405, 0.8282, 0.5317], ["O", 0.3219, 0.2856, 0.6874], ["Hf", 0.7965, 0.1167, 0.7626], ["O", 0.1676, 0.6916, 0.6874], ["O", 0.9009, 0.3925, 0.5026], ["O", 0.2767, 0.0767, 0.3677], ["O", 0.3777, 0.1938, 0.4751], ["Hf", 0.4944, 0.8285, 0.7684], ["O", 0.8869, 0.7787, 0.2351], ["O", 0.8506, 0.9481, 0.612], ["Al", 0.2406, 0.4989, 0.8136], ["O", 0.8775, 0.2129, 0.8437], ["O", 0.2913, 0.6196, 0.3642], ["O", 0.8963, 0.1152, 0.5341], ["O", 0.4244, 0.1958, 0.7966], ["O", 0.0531, 0.5361, 0.4115], ["O", 0.1903, 0.9404, 0.2736], ["Al", 0.4963, 0.9468, 0.6567], ["O", 0.1216, 0.9477, 0.7057], ["Al", 0.6125, 0.4837, 0.4199], ["O", 0.5139, 0.5859, 0.7411], ["Al", 0.4071, 0.1943, 0.6527], ["Al", 0.0549, 0.5862, 0.7471], ["Hf", 0.6167, 0.0368, 0.3773], ["Hf", 0.4285, 0.127, 0.5481], ["O", 0.5445, 0.2673, 0.7033], ["O", 0.9531, 0.2664, 0.3968], ["O", 0.5778, 0.7771, 0.5302], ["Hf", 0.4879, 0.6422, 0.3479], ["O", 0.7787, 0.4649, 0.6162], ["Hf", 0.7942, 0.5064, 0.5307], ["O", 0.2455, 0.4844, 0.6586], ["O", 0.7766, 0.0291, 0.3474], ["Al", 0.2411, 0.6382, 0.6338], ["O", 0.4192, 0.2183, 0.2809], ["O", 0.9759, 0.7601, 0.6229], ["O", 0.5482, 0.0142, 0.5303], ["Hf", 0.1157, 0.3067, 0.7179], ["Al", 0.8665, 0.4956, 0.2923], ["O", 0.1312, 0.1705, 0.4388], ["Al", 0.2069, 0.8563, 0.7207], ["O", 0.3147, 0.7308, 0.4768], ["O", 0.9369, 0.653, 0.3301], ["Al", 0.0139, 0.7133, 0.8343], ["O", 0.3831, 0.8084, 0.6035], ["Hf", 0.7416, 0.1839, 0.521], ["O", 0.5099, 0.7919, 0.686], ["O", 0.762, 0.4875, 0.446], ["O", 0.7758, 0.3486, 0.3374], ["Al", 0.0928, 0.8442, 0.504], ["O", 0.3542, 0.491, 0.541], ["O", 0.9395, 0.5322, 0.8154], ["Hf", 0.1532, 0.4182, 0.3849], ["Al", 0.0391, 0.1026, 0.4998], ["O", 0.2744, 0.9474, 0.5139], ["O", 0.8036, 0.2108, 0.6036], ["O", 0.9428, 0.8981, 0.3421], ["Al", 0.847, 0.6185, 0.6581], ["O", 0.5751, 0.0213, 0.8003], ["O", 0.6525, 0.4904, 0.7891], ["O", 0.8738, 0.964, 0.4569], ["O", 0.6618, 0.0655, 0.6939], ["O", 0.7404, 0.6651, 0.5397], ["O", 0.8774, 0.5275, 0.7149], ["O", 0.1422, 0.5618, 0.5761], ["O", 0.7478, 0.6929, 0.6896], ["O", 0.3721, 0.675, 0.8154], ["O", 0.1797, 0.2305, 0.5421], ["O", 0.075, 0.196, 0.6405], ["O", 0.2803, 0.8483, 0.3417], ["Al", 0.3582, 0.034, 0.3095], ["O", 0.7182, 0.2682, 0.7659], ["Hf", 0.954, 0.0741, 0.3802], ["O", 0.8904, 0.7567, 0.8124], ["Hf", 0.2926, 0.364, 0.6071], ["O", 0.1265, 0.2364, 0.3359], ["Hf", 0.092, 0.8399, 0.3506], ["Al", 0.5245, 0.1337, 0.7648], ["O", 0.4371, 0.2978, 0.5912], ["O", 0.1746, 0.4239, 0.4656], ["O", 0.0814, 0.7555, 0.899], ["O", 0.6979, 0.8771, 0.7756], ["Hf", 0.7783, 0.7088, 0.3028], ["Hf", 0.1197, 0.5588, 0.4989], ["H", 0.1466, 0.9724, 0.2476], ["H", 0.0594, 0.5446, 0.2348], ["H", 0.4274, 0.477, 0.257], ["H", 0.8537, 0.8022, 0.2026], ["H", 0.1245, 0.4688, 0.8994], ["H", 0.9782, 0.287, 0.8532], ["H", 0.8173, 0.232, 0.8664], ["H", 0.1477, 0.8515, 0.9073]]}, "definitions": "The barrier for holes is the channel's valence edge less the insulator's, and that for electrons is the insulator's conduction edge less the channel's. By our own rule, the glass's valence edge passes over one filled level for every 20 anions, which in oxides usually puts it 0.2 to 0.7 eV under the highest, and with nitrogen can put it further. Its conduction edge passes over up to as many empty levels that are spread over fewer than ten atoms.", "run_times": ["r²SCAN and HSE06 on the channel in our DFT code, 2 runs (3 to 12 atoms): 8 to 30 s each on 16 vCPUs (AMD EPYC, Intel Xeon).", "melt, quench and vibrations of the glass with PET-MAD, 6 runs (110 atoms): 1,183 to 3,055 s each on 4 vCPUs (AMD EPYC, Intel Xeon).", "r²SCAN relaxation of the glass in our DFT code, 6 runs (110 atoms): 103 to 421 s each on 16 vCPUs (AMD EPYC, Intel Xeon).", "levels of the glass in our DFT code, once with HSE06 and twice with dielectric-dependent PBE0, 6 runs (110 atoms): 289 to 497 s each on 16 vCPUs (AMD EPYC).", "melt and quench of the film with PET-MAD, 16 runs (133 atoms): 1,150 to 2,644 s each on 4 vCPUs (AMD EPYC, Intel Xeon).", "relaxation of the sheet on the film with PET-MAD and D3, 16 runs (169 atoms): 269 to 745 s each on 4 vCPUs (AMD EPYC, Intel Xeon).", "r²SCAN+rVV10 relaxation of the stack in our DFT code, 16 runs (169 atoms): 70 to 185 s each on 16 vCPUs (AMD EPYC, Intel Xeon)."]}